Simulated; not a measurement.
{"formula": "K3Ca2PuO6", "space_group": "C2/m", "property": "effective masses", "method": {"name": "r²SCAN without spin–orbit coupling or phonons, as the bare bands' conductivity masses, averaged over each edge's carriers at 300 K", "program": "The DFT code and BoltzTraP2 26.3.1"}, "notes": ["A carrier's mass is the harmonic mean over directions.", "The distance to the next band is the least at one k-point, among the states within 0.1 eV of the edge.", "The masses are averaged over magnetic domains.", "The moments are held in their order, which a real crystal may have lost at 300 K. Another order, even of nearly the same energy, can halve or double a heavy mass.", "Values are capped at 50 mₑ. A heavier mass is only rough, and the interpolation's noise can make it far too light.", "In reality an actinide's 5f bands are much changed by spin–orbit coupling and by correlation, which are left out, so the figures for any edge that is made of them are only a rough guide.", "The remaining notes are on the crystal's structure and ground state.", "A partly filled 5f shell has several states in r²SCAN, and a calculation can end in one that is up to 0.1 eV per atom above the lowest, with another gap and another ranking of the magnetic orders.", "r²SCAN puts the filled 5f levels of plutonium too high and the empty ones too low, so the real gap may be much wider than r²SCAN's, as it was by 1.5 to 2 eV in our tests of three dioxides.", "r²SCAN can choose the wrong magnetic order, or give one to a crystal that really has none."], "caution": "Some of these results are doubtful; see the notes after them.", "structure": {"cell": {"a": 5.999, "b": 10.383, "c": 6.472, "beta": 108}, "sites": [["K", "2a", 0, 0, 0], ["K", "4g", 0, 0.3277, 0], ["Ca", "4h", 0, 0.1665, 0.5], ["Pu", "2d", 0, 0.5, 0.5], ["O", "4i", 0.259, 0, 0.6895], ["O", "8j", 0.2158, 0.3473, 0.689]], "relaxed_in": "r²SCAN", "starting_structure": "a calculated one from the Alexandria database"}, "values": {"electron_mass_mₑ": "over 50", "electron_masses_by_direction_mₑ": {"along c": "over 50", "along b": "over 50", "normal to the bc plane": "over 50"}, "electron_density_of_states_mass_mₑ": 29, "effective_density_of_conduction_states_at_300_K_per_cm3": 4e+21, "distance_to_the_next_conduction_band_of_its_spin_eV": 0.37, "hole_mass_mₑ": 17, "hole_masses_by_direction_mₑ": {"along b": 8.4, "at 5° from a": 24, "at 5° from the normal to the ab plane": "over 50"}, "hole_density_of_states_mass_mₑ": 16, "effective_density_of_valence_states_at_300_K_per_cm3": 1.6e+21, "distance_to_the_next_valence_band_of_its_spin_eV": 0.0}, "ground_state": {"method": "r²SCAN", "program": "dft", "energy_above_hull_meV_per_atom": 0, "magnetic_order": "antiferromagnetic"}, "notes_on_the_results": {"notes": ["Electrons: 420 mₑ along c, 3100 along b and 8600 normal to the bc plane, with a harmonic mean of 1100. Their density-of-states mass, with all bands and valleys, is 29.4 mₑ. At the edge's own wavevector, the next band of its spin lies 0.37 eV higher. Among the states within 0.1 eV of the edge, that vertical distance is no smaller.", "Holes: 8.36 mₑ along b, 23.9 at 5° from a and 96 at 5° from the normal to the ab plane, with a harmonic mean of 17.4. Their density-of-states mass, with all bands and valleys, is 15.9 mₑ. At the edge's own wavevector, the next band of its spin lies 0.05 eV lower. Among the states within 0.1 eV of the edge, that vertical distance falls to zero.", "The gap of these bands, 1.39 eV, is well under HSE06's, 3.19, so their edges may be other states than the real ones, or have other shapes.", "The magnetic cell is twice as large as the crystal's primitive cell. That folds the bands, so the next band can be the same one, brought from another wavevector.", "The remaining notes are on the crystal's structure and ground state.", "The ground state's moments on plutonium are the spins alone, without the orbital moments that spin–orbit coupling brings. The real moments on plutonium, and their order, may be quite different, or they may vanish."], "on_the_method": {"known_error": "We have no test on magnets or on bands as narrow as its electrons' and holes', whose masses depend strongly on the functional, and whose real carriers often hop as small polarons."}}, "run_times": {"this_property": ["r²SCAN single point with band energies, 4 runs (24 atoms, 120 k-points, spin-polarised): from 7.9 min (bands at 82 k-points) to 15 min (bands at 320 k-points) on 16 vCPUs, summing to 49 min.", "BoltzTraP2, band interpolation and Boltzmann transport (24 atoms, 10 bands, 294 irreducible k-points): 5 s on 4 vCPUs (AMD EPYC).", "Together these used 13 vCPU-hours."]}}